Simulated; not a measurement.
{"formula": "P2Te4O13", "space_group": "P2_1/c", "property": "electric field gradients and quadrupole couplings", "method": {"name": "r²SCAN+rVV10", "program": "dft", "known_error": "In our tests on 74 crystals, 83 quadrupole couplings of various elements lay typically 10% from the measured ones, and within 25% four times in five, though small ones can be far off."}, "notes": ["The gradients are for atoms at rest. Vzz is the tensor's principal value of largest size. A coupling is the size of eQVzz/h, for the isotope's tabulated quadrupole moment Q (Stone, IAEA, INDC(NDS)-0833, 2021). A site's number counts its element's sites in the structure's order.", "Spin–orbit coupling is left out, which can move the gradients at and beside Te. In our tests it moved some heavy elements' by next to nothing, and Bi's in Bi₂Se₃ by over half.", "The remaining notes are on the crystal's structure and ground state.", "The gap in r²SCAN+rVV10 is typically 20 to 30% too narrow, by our tests."], "caution": "Some of these results are doubtful; see the notes after them.", "structure": {"cell": {"a": 11.198, "b": 4.645, "c": 22.442, "beta": 117.17}, "sites": [["P", "4e", 0.1365, 0.2425, 0.4426], ["P", "4e", 0.3025, 0.2184, 0.1775], ["Te", "4e", 0.0091, 0.6916, 0.8106], ["Te", "4e", 0.1821, 0.737, 0.5598], ["Te", "4e", 0.3491, 0.7009, 0.925], ["Te", "4e", 0.4778, 0.1979, 0.8491], ["O", "4e", 0.0113, 0.0642, 0.3982], ["O", "4e", 0.0414, 0.6677, 0.2346], ["O", "4e", 0.1057, 0.1291, 0.9982], ["O", "4e", 0.1653, 0.0208, 0.9042], ["O", "4e", 0.182, 0.0141, 0.1292], ["O", "4e", 0.194, 0.5615, 0.8473], ["O", "4e", 0.2585, 0.0398, 0.4794], ["O", "4e", 0.2702, 0.1856, 0.7322], ["O", "4e", 0.3073, 0.0259, 0.6334], ["O", "4e", 0.3505, 0.5921, 0.5721], ["O", "4e", 0.4036, 0.6558, 0.3555], ["O", "4e", 0.4349, 0.0536, 0.203], ["O", "4e", 0.4353, 0.1551, 0.4246]], "relaxed_in": "r²SCAN+rVV10", "starting_structure": "a measured one from the Crystallography Open Database"}, "values": {"sites": {"P1": {"Vzz_1e21_V_per_m2": 1.94, "asymmetry": 0.82}, "P2": {"Vzz_1e21_V_per_m2": -4.61, "asymmetry": 0.8}, "Te1": {"Vzz_1e21_V_per_m2": -45.5, "asymmetry": 0.11}, "Te2": {"Vzz_1e21_V_per_m2": -53.2, "asymmetry": 0.12}, "Te3": {"Vzz_1e21_V_per_m2": -47.0, "asymmetry": 0.21}, "Te4": {"Vzz_1e21_V_per_m2": -47.2, "asymmetry": 0.12}, "O1": {"Vzz_1e21_V_per_m2": 8.37, "asymmetry": 0.85, "Vzz_axis": "at 14° to its shortest bond (to P)", "isotope": "17O", "quadrupole_coupling_size_MHz": 5.18, "highest_NQR_line_MHz": 1.4}, "O2": {"Vzz_1e21_V_per_m2": 12.2, "asymmetry": 0.48, "Vzz_axis": "at 21° to its shortest bond (to Te)", "isotope": "17O", "quadrupole_coupling_size_MHz": 7.52, "highest_NQR_line_MHz": 2.17}, "O3": {"Vzz_1e21_V_per_m2": 10.1, "asymmetry": 0.55, "Vzz_axis": "at 21° to its shortest bond (to P)", "isotope": "17O", "quadrupole_coupling_size_MHz": 6.24, "highest_NQR_line_MHz": 1.78}, "O4": {"Vzz_1e21_V_per_m2": 8.61, "asymmetry": 0.49, "Vzz_axis": "towards a neighbouring P", "isotope": "17O", "quadrupole_coupling_size_MHz": 5.33, "highest_NQR_line_MHz": 1.53}, "O5": {"Vzz_1e21_V_per_m2": 13.1, "asymmetry": 0.59, "Vzz_axis": "at 30° to its shortest bond (to P)", "isotope": "17O", "quadrupole_coupling_size_MHz": 8.12, "highest_NQR_line_MHz": 2.3}, "O6": {"Vzz_1e21_V_per_m2": 13.5, "asymmetry": 0.73, "Vzz_axis": "at 24° to its shortest bond (to Te)", "isotope": "17O", "quadrupole_coupling_size_MHz": 8.39, "highest_NQR_line_MHz": 2.32}, "O7": {"Vzz_1e21_V_per_m2": 8.28, "asymmetry": 0.69, "Vzz_axis": "at 16° to its shortest bond (to P)", "isotope": "17O", "quadrupole_coupling_size_MHz": 5.12, "highest_NQR_line_MHz": 1.43}, "O8": {"Vzz_1e21_V_per_m2": 7.51, "asymmetry": 0.72, "Vzz_axis": "towards a neighbouring P", "isotope": "17O", "quadrupole_coupling_size_MHz": 4.65, "highest_NQR_line_MHz": 1.29}, "O9": {"Vzz_1e21_V_per_m2": 11.3, "asymmetry": 0.45, "Vzz_axis": "at 15° to its shortest bond (to P)", "isotope": "17O", "quadrupole_coupling_size_MHz": 7.02, "highest_NQR_line_MHz": 2.03}, "O10": {"Vzz_1e21_V_per_m2": 13.0, "asymmetry": 0.81, "Vzz_axis": "at 24° to its shortest bond (to Te)", "isotope": "17O", "quadrupole_coupling_size_MHz": 8.03, "highest_NQR_line_MHz": 2.19}, "O11": {"Vzz_1e21_V_per_m2": 12.7, "asymmetry": 0.39, "Vzz_axis": "at 17° to its shortest bond (to Te)", "isotope": "17O", "quadrupole_coupling_size_MHz": 7.84, "highest_NQR_line_MHz": 2.29}, "O12": {"Vzz_1e21_V_per_m2": 10.7, "asymmetry": 0.42, "Vzz_axis": "at 17° to its shortest bond (to P)", "isotope": "17O", "quadrupole_coupling_size_MHz": 6.61, "highest_NQR_line_MHz": 1.92}, "O13": {"Vzz_1e21_V_per_m2": 11.2, "asymmetry": 0.54, "Vzz_axis": "at 21° to its shortest bond (to Te)", "isotope": "17O", "quadrupole_coupling_size_MHz": 6.96, "highest_NQR_line_MHz": 1.98}}}, "ground_state": {"method": "r²SCAN+rVV10", "program": "dft", "energy_above_hull_meV_per_atom": 0, "magnetic_order": "none"}, "notes_on_the_results": {"notes": ["By Löwdin's projections, O10's p orbital along the axis of Vzz holds 1.43 electrons, and the two across it 1.79 each on average; O5's p orbital along the axis of Vzz holds 1.45 electrons, and the two across it 1.80 each on average; O6's p orbital along the axis of Vzz holds 1.42 electrons, and the two across it 1.80 each on average. These counts move charge from anions to cations, so they compare only between sites with like neighbours, and to about 0.03 electron. In our tests such counts followed large changes of a gradient, but not always those of about 10%.", "Where the asymmetry is near 1, Vzz's sign and axis say little."]}, "run_times": {"this_property": ["r²SCAN+rVV10 single point with electric field gradients (76 atoms, 42 k-points): 62 s on 16 vCPUs (AMD EPYC).", "r²SCAN+rVV10 single point (76 atoms, 42 k-points): 84 s on 16 vCPUs (AMD EPYC).", "Together these used 39 vCPU-minutes."]}}